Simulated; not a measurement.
{"formula": "Nb5S4", "space_group": "I4/m", "property": "relaxed structure and formation energy", "method": {"name": "r²SCAN", "program": "dft", "known_error": "On compounds other than oxides and halides in our tests, it missed measured formation enthalpies by 0.06 eV per atom and volumes by 1.6% on average. Its competing phases and elements may have used any of our builds. Put on one zero, their energies agreed within 0.13 meV per atom in nine of ten, but about one magnetic run in fifty ended in another state."}, "notes": ["A learned potential took the relaxation's first steps, and DFT finished it. No distortion of lower symmetry was looked for, except any that an order of spins or orbitals brings, so the crystal may be unstable against one.", "The hull is built from a list of measured and predicted phases of these elements, in the same method. Most of those were relaxed by a learned potential and then loosely by DFT, which in a few left the potential's cell as it was.", "In our tests the cohesive energies of 22 transition metals missed by 0.4 eV per atom on average, and a compound carries its elements' errors in proportion.", "The states at the Fermi level are averaged over about 0.1 eV.", "A label such as Nb1 counts that element's sites, in the structure's order.", "The formation energy is relative to bcc Nb and orthorhombic S₈.", "Our list of phases has no other structure of this formula, so none was compared."], "structure": {"cell": {"a": 9.664, "c": 3.332}, "sites": [["Nb", "2a", 0, 0, 0], ["Nb", "8h", 0.2981, 0.3746, 0], ["S", "8h", 0.0608, 0.2735, 0]], "relaxed_in": "r²SCAN", "before_relaxation": {"source": "a calculated one from the Alexandria database", "space_group": "I4/m", "cell": {"a": 9.725, "c": 3.343}, "sites": [["Nb", "2a", 0, 0, 0], ["Nb", "8h", 0.2977, 0.375, 0], ["S", "8h", 0.0607, 0.2736, 0]]}}, "values": {"formation_energy_eV_per_atom": -1.021, "energy_above_hull_meV_per_atom": 12, "cohesive_energy_eV_per_atom": 5.91, "band_gap_eV": 0.0, "states_at_fermi_level_per_eV_per_atom": 0.53, "unenhanced_sommerfeld_coefficient_mJ_per_K2_per_mol_of_atoms": 1.26, "density_g_per_cm3": 6.33, "volume_Å3_per_atom": 17.29, "magnetic_order": "none", "dimensions_of_bonding": 3, "is_polar": false, "nearest_neighbours_Å": {"Nb–S": 2.49}, "neighbours": {"Nb1": "4 S at 2.71 Å and 10 Nb (8 at 2.84 and 2 at 3.33 Å)", "Nb2": "5 S (1 at 2.49, 2 at 2.55 and 2 at 2.58 Å) and 8 Nb at 2.84 to 3.33 Å", "S": "6 Nb at 2.49 to 2.71 Å"}, "lowest_mixture_of_other_formulas": [{"formula": "Nb3S4", "space_group": "P6_3/m", "share_of_atoms": 0.588, "formation_energy_eV_per_atom": -1.303, "structure_is_from": "the Materials Project"}, {"formula": "Nb14S5", "space_group": "Pnma", "share_of_atoms": 0.412, "formation_energy_eV_per_atom": -0.649, "structure_is_from": "the Materials Project"}], "energy_above_that_mixture_meV_per_atom": 12}, "notes_on_the_results": {"notes": ["Through its 4 S, Nb1 shares edges with 8 Nb, and corners with 4 Nb (Nb–S–Nb 126°). Through its 5 S, Nb2 shares edges with 8 Nb, and corners with 9 Nb (Nb–S–Nb 126 to 139°).", "The relaxed crystal is itself among the listed phases, one built by analogy.", "No lower state came from starting with parallel or opposed spins."]}, "run_times": {"relaxation_and_ground_state": ["The learned potential PET-MAD, first guess at the structure, which DFT may not use (9 atoms): 10 s on 4 vCPUs (Intel Xeon).", "r²SCAN single point, 7 runs (9 atoms): from 8 s (320 k-points, light settings) to 16 s (324 k-points, spin-polarised, light settings) on 4 vCPUs (AMD EPYC), summing to 83 s.", "r²SCAN single point, 5 runs (spin-polarised, light settings): from 7 s (9 atoms, 324 k-points) to 28 s (18 atoms, 160 k-points) on 16 vCPUs (AMD EPYC), summing to 77 s.", "r²SCAN relaxation (9 atoms, 324 k-points, 6 steps): 8 s on 16 vCPUs (AMD EPYC).", "r²SCAN single point with band energies (9 atoms, 324 k-points, bands at 180 k-points): 7 s on 16 vCPUs (AMD EPYC).", "Together these used 31 vCPU-minutes."]}}